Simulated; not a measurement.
{"formula": "Ta4In", "space_group": "C2/m", "property": "Bader charges", "method": {"name": "r²SCAN, with Bader's analysis of the density", "program": "our DFT code", "known_error": "In our tests on over 100 crystals, our DFT code's and VASP's mean charges of an element differed by 0.01 e in the median, and by about 0.3 e at most, in perchlorates, where our DFT code's match a calculation with all the electrons."}, "notes": ["Sites are numbered by element in the order of the structure's list, and are given only where an element's atoms differ by 0.05 e or more.", "A Bader charge is not an oxidation state: in a salt it's usually smaller, and in an alloy it also counts how the atoms share the space.", "Our own script averages the atoms' charges, and gives any maximum of the density on a bond between two like atoms of a non-metal or metalloid to those atoms.", "Electrons between the atoms, as in an electride, count as an atom's unless the density has a maximum there.", "The values leave out spin–orbit coupling."], "values": {"mean_charges_e": {"Ta": 0.11, "In": -0.45}, "charges_of_unlike_sites_e": {"Ta1": 0.15, "Ta2": 0.08}, "mean_basin_volumes_Å3": {"Ta": 18.3, "In": 20.2}}, "structure": {"cell": {"a": 13.672, "b": 4.763, "c": 2.888, "beta": 96.9}, "sites": [["Ta", "4i", 0.2074, 0, 0.8056], ["Ta", "4i", 0.3965, 0, 0.5795], ["In", "2a", 0, 0, 0]], "relaxed_in": "r²SCAN", "starting_structure": "a calculated one from the Alexandria database"}, "ground_state": {"method": "r²SCAN", "program": "our DFT code", "energy_above_hull_meV_per_atom": 53, "magnetic_order": "none"}, "run_times": {"this_property": ["Our DFT code, r²SCAN single point with Bader charges (5 atoms, 1,008 k-points): 53 s on 4 vCPUs (Intel Xeon)."]}}